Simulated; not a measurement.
{"formula": "LiBaP", "space_group": "P6_3/mmc", "property": "spin–orbit splittings at the band edges", "method": {"name": "r²SCAN with spin–orbit coupling", "program": "dft", "known_error": "In our tests on 11 semiconductors with no atom heavier than tellurium, r²SCAN's split-off energies were typically 5% under the measured ones (in Carrier and Wei, arXiv:cond-mat/0403409), while its gaps are usually too narrow, and its spin splittings have had only one test against measurement (Sakano et al., arXiv:1205.3005)."}, "notes": ["The bands, and so the gap, were made self-consistent with spin–orbit coupling, with no atom moved.", "The crystal has an inversion, which with time reversal keeps every level twofold, so no band's spins are split.", "The remaining notes are on the crystal's structure and ground state.", "The gap in r²SCAN+rVV10 is typically 20 to 30% too narrow, by our tests."], "values": {"r²SCAN_gap_without_the_coupling_eV": 1.35, "r²SCAN_gap_with_the_coupling_eV": 1.33, "valence_top_at": "Γ", "conduction_bottom_at": "M", "valence_split_off_energy_eV": 0.085, "valence_spin_splitting_meV": 0, "valence_spin_splitting_coefficient_α_eV_Å": 0, "conduction_spin_splitting_meV": 0, "conduction_spin_splitting_coefficient_α_eV_Å": 0}, "structure": {"cell": {"a": 4.501, "c": 8.673}, "sites": [["Li", "2c", "1/3", "2/3", 0.25], ["Ba", "2a", 0, 0, 0], ["P", "2d", "1/3", "2/3", 0.75]], "relaxed_in": "r²SCAN+rVV10", "starting_structure": "a calculated one from the Materials Project"}, "ground_state": {"method": "r²SCAN+rVV10", "program": "dft", "energy_above_hull_meV_per_atom": 0, "magnetic_order": "none"}, "notes_on_the_results": {"notes": ["Without the coupling, the valence edge at Γ has three levels within 21 meV. With it, the second pair of levels there lies 27 meV lower than the first, and the third 100 meV lower. That fits one threefold level which the crystal field has split, with a split-off energy of 85 meV, though the levels' orbitals weren't examined.", "Without the coupling, the conduction edge isn't a threefold level that lies clear of the other bands, so it gets no split-off energy."]}, "run_times": {"this_property": ["r²SCAN single point, 2 runs (6 atoms): 4 s (75 k-points) and 6 s (320 k-points) on 4 vCPUs (AMD EPYC).", "r²SCAN single point with band energies, 2 runs (6 atoms, 75 k-points): 5 s (bands at 18 k-points) and 7 s (bands at 56 k-points) on 4 vCPUs (AMD EPYC).", "r²SCAN+SOC single point with band energies (6 atoms, 75 k-points, with a search for the band edges over many further k-points): 5 s on 16 vCPUs (AMD EPYC).", "Together these used 2.8 vCPU-minutes."]}}